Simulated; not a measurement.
{"formula": "Hf3N4", "space_group": "I-43d", "property": "relaxed structure and ground state", "method": {"name": "MS2", "program": "VASP 6.6.1", "in_general": "The crystal is relaxed with density functional theory in VASP, a plane-wave PAW code, using MS2, a meta-GGA functional, with spin. DFT starts from a learned potential's guess (PET-MAD or PET-OMat) where that lies near the starting structure, and from the starting structure too where the guess goes far. A few collinear magnetic orders are tried wherever a moment survives, and the relaxation keeps the starting symmetry unless such an order lowers it. All this is at 0 K, for perfectly ordered crystals, without zero-point energy, spin–orbit coupling, a Hubbard U or long-range dispersion forces. VASP gives the energies, forces and stresses, and our own optimiser moves the atoms and the cell, with the stress corrected for the finite cutoff. In our tests, runs on one structure settled in states up to 0.17 eV per atom apart, and volumes were up to 8% too small."}, "structure": {"cell": {"a": 6.655}, "sites": [["Hf", "12a", 0.375, 0, 0.25], ["N", "16c", 0.0695, 0.0695, 0.0695]], "relaxed_in": "MS2", "starting_structure": "a measured one from the Crystallography Open Database", "before_relaxation": {"space_group": "I-43d", "cell": {"a": 6.701}, "sites": [["Hf", "12a", 0.375, 0, 0.25], ["N", "16c", 0.063, 0.063, 0.063]]}}, "values": {"volume_Å3_per_atom": 10.53, "density_g_per_cm3": 13.33, "formation_energy_eV_per_atom": -1.637, "band_gap_eV": 1.25, "least_direct_gap_eV": 1.25, "magnetic_order": "none"}, "measured": ["Measured at an unlisted temperature: a = 6.701 Å (Zerr et al., Nature Materials, 2003; COD 1533300). That crystal was made under high pressure. The relaxed volume is 2.0% smaller. In the measured cell, the relaxed fractional coordinates put every atom within 0.08 Å of its measured place."], "notes_on_the_results": {"notes": ["Relaxed Hf₃N₄: space group I-43d, 14 atoms in the primitive cell, 10.53 Å³ per atom, 13.33 g/cm³", "Neighbours: Hf has 8 N (4 at 2.21 and 4 at 2.41 Å) and 12 Hf (8 at 3.11 and 4 at 3.72 Å). N has 6 Hf (3 at 2.21 and 3 at 2.41 Å).", "Formation energy: −1.637 eV per atom, from hcp Hf (space group P6_3/mmc) and N₂ molecules.", "Magnetism: no moments survive from a start with parallel spins.", "Band gap (MS2): 1.25 eV, direct, at Γ."]}, "run_times": {"this_calculation": ["VASP, MS2 single point, 2 runs (14 atoms): 1.8 min (5×5×5 k-mesh) and 3.4 min (32 k-points, spin-polarised, light settings) on 4 vCPUs (AMD EPYC).", "The learned potential PET-OMat, finite-difference Hessian to precondition DFT's relaxation (14 atoms): 8 s on 4 vCPUs (AMD EPYC).", "VASP, MS2 relaxation (14 atoms, 32 k-points, 4 steps): 5.9 min on 4 vCPUs (AMD EPYC).", "VASP, MS2 single point with band energies (14 atoms, 4×4×4 k-mesh, bands at 34 k-points): 5.3 min on 4 vCPUs (AMD EPYC).", "Together these used 66 vCPU-minutes."]}}